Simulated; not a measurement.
{"formula": "Ba3CdTa2O9", "space_group": "P-3m1", "property": "point defect", "of": {"defect": "Cd on Ba's site", "site": ["Ba", "1a", 0, 0, 0]}, "method": {"name": "r²SCAN supercell at one k-point, searched from several starting structures in PBEsol, relaxed in VASP, given its energies by single points in our DFT code, corrected for its size, and set against HSE06's band edges", "program": "VASP 6.6.1 for the supercells' structures, with our DFT code for their energies, our DFT code for the band edges and the permittivity, and pydefect 0.10.1 for the correction", "known_error": "This sort of defect wasn't checked systematically, but donors' levels deeper than 0.1 eV were 0.4 eV from measured ones on average, and anion vacancies' 0.6 eV; formation energies were 0.5 eV off for Schottky and Frenkel pairs, nearly all in halides, and a like calculation of neutral oxygen vacancies was 0.8 eV off. All those tests but the oxygen vacancies' had VASP's energies for the supercells, and not our DFT code's. The cells weren't relaxed again in our DFT code, which would usually change the energies only slightly. A capture's relaxation and emission peak are more sensitive to that."}, "notes": ["The remaining notes are on the crystal's structure and ground state.", "In a wide-gap oxide of Ti, V, Nb, Ta, Mo or W, the gap in r²SCAN is typically 0 to 15% below the measured edge of absorption, by our tests.", "With spin–orbit coupling a gap in r²SCAN is usually too narrow, so it needn't be nearer the real one than the gap without."], "values": {"host_band_gap_eV": 5.09, "stable_charges": [2, 0, -1, -2], "transition_levels": [{"charges": "+2/0", "above_valence_band_eV": 0.94, "below_conduction_band_eV": 4.15}, {"charges": "0/-1", "above_valence_band_eV": 3.99, "below_conduction_band_eV": 1.1}, {"charges": "-1/-2", "above_valence_band_eV": 4.0, "below_conduction_band_eV": 1.1}], "formation_energy_with_fermi_level_at_valence_band_top_eV": {"+2": null, "+1": 0.31, "0": 1.06, "-1": 5.05, "-2": 9.05}, "formation_energy_with_fermi_level_in_mid_gap_eV": 1.06, "growth_for_these_energies": {"favours_the_defect": "most", "chemical_potentials_from_elements_at_0_K_eV": {"Cd": -1.41, "Ba": -5.84}, "in_equilibrium_with": ["solid CdO from the Materials Project", "solid BaTa₂O₆ (structure by analogy)"]}, "opposite_growth": {"chemical_potentials_from_elements_at_0_K_eV": {"Cd": -1.87, "Ba": -4.42}, "in_equilibrium_with": ["solid Ba₄Ta₂O₉ from the Materials Project"], "adds_to_formation_energy_eV": 1.88}, "unpaired_electrons": {"+2": null, "0": 0, "-1": 1, "-2": 0}}, "structure": {"cell": {"a": 5.885, "c": 7.273}, "sites": [["Ba", "1a", 0, 0, 0], ["Ba", "2d", "1/3", "2/3", 0.3369], ["Cd", "1b", 0, 0, 0.5], ["Ta", "2d", "1/3", "2/3", 0.832], ["O", "3e", 0.5, 0, 0], ["O", "6i", 0.1767, 0.8233, 0.6864]], "relaxed_in": "r²SCAN", "starting_structure": "a calculated one from the Materials Project"}, "ground_state": {"method": "r²SCAN", "program": "our DFT code", "energy_above_hull_meV_per_atom": 0, "magnetic_order": "none"}, "notes_on_the_results": {"notes": ["Charges from +2 to −2 were calculated, in a supercell of 90 atoms whose images lie 10.2 Å apart. There, at one mean-value k-point, away from Γ, VASP relaxed 19 defect structures with PBEsol, and then, with r²SCAN, the best at each charge that the defect held. A relaxation stops, often at its first step in the second functional, once it is predicted to gain under 4 meV more in the first or 8 meV in the second, and that gain is counted. One that runs out of steps may have up to 50 meV left. The size correction (after Kumagai and Oba) uses a static permittivity of 32 to 52 by axis. Of two sites it is on the one that is lowest at a charge of 0, by 0.18 eV in PBEsol. Its other charges were started only there, and on another site its levels may differ.", "Aligned by the mean electrostatic potential, HSE06's valence-band top lies 0.74 eV below r²SCAN's, and its conduction-band bottom 0.28 eV above r²SCAN's, whose gap is 4.07 eV with the supercell's settings. These values leave out spin–orbit coupling, which narrows the ground state's gap by 0.14 eV. Unless it is said below, a deep level stays put while those edges move, so its depth changes by that edge's shift.", "The formation energies and levels are from single points in our DFT code with r²SCAN, at the same k-point, on the structures that VASP relaxed: the perfect cell's and the defect's at charges of +2, +1, 0, −1 and −2, and also as the trapped hole distorts it. The elements' energies are our DFT code's too, as the chemical potentials are. The structures, the spins, the orbitals that decide which states count and the relaxation that follows a capture are VASP's. So are r²SCAN's own gap and band edges above, and the energy by which the perfect crystal traps a carrier, which therefore compares only roughly with the energies here.", "The level (+2/0) takes more than one electron at once (negative U), and there the charge +1 lies 0.19 eV higher.", "At a charge of 0, it has 8 O at 2.26 to 3.12 Å, where Ba had 12 O at 2.91 to 2.94 Å (of which 4 O are now 3.20 to 3.39 Å away), and lies 0.4 Å off the site. At a charge of −1, with one unpaired electron and 59% of the atoms' spin on one Cd, it has 12 O at 2.71 to 3.23 Å, where Ba had 12 O at 2.91 to 2.94 Å. At a charge of +2, it has 8 O at 2.29 to 3.06 Å, where Ba had 12 O at 2.91 to 2.94 Å (of which 4 O are now 3.22 to 3.46 Å away), and lies 0.5 Å off the site, and one O atom has moved 1.5 Å towards the defect's site, and two O have formed a bond of 1.51 Å. At a charge of −2, it has 12 O at 3.04 to 3.12 Å, 2 Cd at 3.53 Å and 6 Ta at 3.60 Å, where Ba had 12 O at 2.91 to 2.94 Å, 6 Ta at 3.61 Å and 2 Cd at 3.64 Å.", "O₂ is taken as no richer than at 1000 K and 1 bar, and all else is at 0 K. With the Fermi level near enough to the valence-band top, or less than 0.57 eV below the conduction-band bottom, its energy is below zero, so it would form until it had pushed the Fermi level back.", "By this method, but for the move of the valence-band top to HSE06's, the last hole at a charge of +2 is bound hardly more deeply, if at all, than one that traps itself in the perfect crystal, which gains 0.72 eV with its self-interaction avoided. So it may belong or pass to the host, and that charge may not be stable. The charge −1 is stable by only 0.01 eV, which is within this method's error, so it may not be stable at all. An electron that might trap itself beside it wasn't sought. This Cd has no valence electron left to give once the defect's charge is 0, so at +2 the further holes are on the host's atoms. Only the nearest neighbours are listed, so longer bonds may be left out. In such a compound of Ta, HSE06's gap may be too wide as well as too narrow, and the levels' depths err with it. The edges' error also passes into the formation energies of charged states, and of those with a shallow or localised carrier.", "With two or more holes, this defect may have a lower structure than the search found, since the atoms around it can then bond or move in more ways than were tried. So the values that this is likeliest to change aren't given, and the others are for the structures that were found."]}, "run_times": {"this_property": ["Our DFT code, r²SCAN single point (15 atoms, 4×4×4 k-mesh): 4 s on 4 vCPUs (AMD EPYC 9R45).", "Our DFT code, HSE06 single point with band energies (15 atoms, 36 k-points, bands at 3 k-points): 76 s on 16 vCPUs (Intel Xeon).", "Our DFT code, r²SCAN single point with band energies (15 atoms, 100 k-points, bands at 4 k-points): 16 s on 4 vCPUs (Intel Xeon).", "Our DFT code, r²SCAN DFPT Γ-point phonons, permittivity and Born charges with their ground state (15 atoms, 4×4×4 k-mesh, further k-points of its own for the field's response): 34 s on 16 vCPUs (AMD EPYC).", "pydefect, finite-size charge corrections, 30 runs: 1 to 4 s each on 4 vCPUs, summing to 71 s.", "Our DFT code, r²SCAN single point, 7 runs (90 atoms, 1 k-point): from 57 s to 3.3 min (spin-polarised, charged cell) on 4 vCPUs (Intel Xeon), summing to 15 min.", "Our DFT code, r²SCAN single point with band energies (15 atoms, 100 k-points, bands at 16 k-points): 23 s on 4 vCPUs (Intel Xeon).", "Its runs, timed or not, include those on the perfect crystal, and any on an element, but not those behind its hull of competing phases."]}}